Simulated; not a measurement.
{"formula": "Ba2GdInSe5", "space_group": "Cmc2_1", "property": "relaxed structure and ground state", "method": {"name": "r²SCAN+rVV10", "program": "dft", "in_general": "The crystal is relaxed with density functional theory in a plane-wave PAW code, using r²SCAN+rVV10, with spin. That is r²SCAN, a meta-GGA functional, with the nonlocal rVV10 term for dispersion forces. DFT starts from a learned potential's guess (PET-MAD or PET-OMat) where that lies near the starting structure, and from the starting structure too where the guess goes far. A few collinear magnetic orders are tried wherever a moment survives, and the relaxation keeps the starting symmetry unless such an order lowers it. All this is at 0 K, for perfectly ordered crystals, without zero-point energy, spin–orbit coupling or a Hubbard U."}, "values": {"volume_Å3_per_atom": 29.9, "density_g_per_cm3": 5.81, "formation_energy_eV_per_atom": -1.924, "cohesive_energy_eV_per_atom": 4.69, "band_gap_eV": 1.55, "least_direct_gap_eV": 1.55, "magnetic_order": "antiferromagnetic", "net_spin_moment_μB_per_formula_unit": 0.0, "largest_atomic_spin_moment_μB": 6.98}, "structure": {"cell": {"a": 4.289, "b": 18.856, "c": 13.31}, "sites": [["Ba", "4a", 0, 0.1169, 0], ["Ba", "4a", 0, 0.1318, 0.3677], ["Gd", "4a", 0, 0.2106, 0.6645], ["In", "4a", 0, 0.4483, 0.2447], ["Se", "4a", 0, 0.049, 0.6316], ["Se", "4a", 0, 0.291, 0.0228], ["Se", "4a", 0, 0.3136, 0.3144], ["Se", "4a", 0, 0.3576, 0.6813], ["Se", "4a", 0, 0.4949, 0.9164]], "relaxed_in": "r²SCAN+rVV10", "starting_structure": "a measured one from the Crystallography Open Database", "before_relaxation": {"space_group": "Cmc2_1", "cell": {"a": 4.269, "b": 18.79, "c": 13.269}, "sites": [["Ba", "4a", 0, 0.1166, 0], ["Ba", "4a", 0, 0.1319, 0.3678], ["Gd", "4a", 0, 0.2109, 0.664], ["In", "4a", 0, 0.4485, 0.2447], ["Se", "4a", 0, 0.0491, 0.6321], ["Se", "4a", 0, 0.2909, 0.0217], ["Se", "4a", 0, 0.3138, 0.314], ["Se", "4a", 0, 0.3581, 0.6814], ["Se", "4a", 0, 0.495, 0.9157]]}}, "measured": ["Measured at 153 K: a = 4.269 Å, b = 18.790 Å and c = 13.269 Å (Yin et al., Inorganic Chemistry, 2012; COD 4329521). The relaxed volume is 1.1% larger. In the measured cell, the relaxed fractional coordinates put every atom within 0.02 Å of its measured place."], "notes_on_the_results": {"notes": ["Relaxed Ba₂GdInSe₅: space group Cmc2_1, 18 atoms in the primitive cell, 29.90 Å³ per atom, 5.81 g/cm³", "Neighbours: Ba1 and Ba2 have 8 Se at 3.26 to 3.84 Å. Gd has 6 Se at 2.78 to 3.08 Å [GdSe₆ octahedron, uneven bonds, angles 84 to 97°]. In has 4 Se (1 at 2.52, 2 at 2.62 and 1 at 2.70 Å) [InSe₄, with angles of 95, 102, 110 and 121°]. Se1 has 2 In at 2.62 Å (110° apart), 1 Gd at 3.08 Å and 2 Ba at 3.58 and 3.84 Å. Se2 has 2 Gd at 2.86 Å (97° apart) and 3 Ba (1 at 3.30 and 2 at 3.31 Å). Se3 has 1 In at 2.70 Å, 2 Gd at 2.96 Å and 3 Ba (1 at 3.50 and 2 at 3.52 Å). Se4 has 1 Gd at 2.78 Å and 4 Ba (2 at 3.26 and 2 at 3.29 Å). Se5 has 1 In at 2.52 Å and 4 Ba (2 at 3.27 and 2 at 3.34 Å). The shortest Gd–In distance is 3.84 Å.", "Formation energy: −1.924 eV per atom, from bcc Ba (space group Im-3m), ferromagnetic hcp Gd (space group P6_3/mmc), fcc In (space group Fm-3m) and trigonal Se (space group P3_121).", "Magnetism: antiferromagnetic, with no net moment. Spins are opposed in all of the Gd–Gd pairs at 4.29 Å. The spins form (110) layers 1.8 to 2.4 Å apart, two up and two down. The moments within atomic spheres, whose radii are about 0.4 of each atom's shortest bond and so grow with it, are Gd ±6.98 μB.", "This is the lowest state found from seven collinear starts. On the structure relaxed from parallel spins, rougher runs with fewer k-points give the states these energies in meV per Gd, by the share of Gd–Gd pairs that are opposed: this order (all at 4.29 Å, half at 7.15 Å and half at 9.67 Å), −1.0; none at 4.29 Å, all at 7.15 Å and all at 9.67 Å, −0.1; none at 4.29 Å, all at 7.15 Å and none at 9.67 Å, −0.1; none at 4.29 Å, half at 7.15 Å and all at 9.67 Å, −0.1; parallel, 0. With the full k-points, and relaxed only where that promised a gain, this state lies 1.0 meV per Gd below parallel spins. Relaxing this order promised next to no gain, so its structure is the one to which the parallel start relaxed. The list leaves out further states, from 0.0 up.", "Band gap (r²SCAN+rVV10): 1.55 eV, direct. That is in the zone of the magnetic cell, which is twice as large as the crystal's primitive cell and folds its bands."]}, "run_times": {"this_calculation": ["r²SCAN+rVV10 single point, 4 runs (18 atoms, spin-polarised): from 34 s (20 k-points) to 50 s (24 k-points, light settings) on 4 vCPUs, summing to 2.9 min.", "r²SCAN+rVV10 single point, 8 runs (spin-polarised): from 20 s (18 atoms, 20 k-points, light settings) to 1.9 min (18 atoms, 80 k-points) on 16 vCPUs, summing to 6.3 min.", "r²SCAN+rVV10 relaxation (18 atoms, 20 k-points, spin-polarised, 6 steps): 25 s on 16 vCPUs (AMD EPYC).", "r²SCAN+rVV10 single point with band energies, 2 runs (36 atoms, 40 k-points, spin-polarised): 51 s (bands at 5 k-points) and 2.6 min (bands at 55 k-points) on 16 vCPUs (AMD EPYC).", "Together these used 2.9 vCPU-hours."]}}